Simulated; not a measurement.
{"formula": "TlNbF6", "space_group": "Fm-3m", "property": "elastic stiffness", "method": {"name": "r²SCAN, from the stresses under strains of about 1% with the atoms relaxed, at 0 K", "program": "dft", "known_error": "In our tests of r²SCAN on semiconductors and insulators without moments, the bulk modulus was typically 6% from the measured one (167 crystals), and the shear modulus 4%, mostly too high (57)."}, "notes": ["The constants are the independent ones, in Voigt's notation.", "The first three moduli are a polycrystal's, as Hill's means of Reuss's and Voigt's bounds, and they give the sound speeds and the Debye temperature. The hydrostatic bulk modulus is a single crystal's, in the limit of zero pressure. The minimum conductivity is Cahill's estimate of what vibrations alone would carry in the same solid fully disordered, at high temperature, and isn't the crystal's.", "An elastically stable crystal can still have unstable vibrations.", "The values leave out spin–orbit coupling.", "The remaining notes are on the crystal's structure and ground state.", "The gap of a halide in r²SCAN is typically 25 to 35% too narrow, by our tests."], "caution": "Some of these results are doubtful; see the notes after them.", "values": {"bulk_modulus_GPa": 14.9, "shear_modulus_GPa": 3.8, "young_modulus_GPa": 10.5, "poisson_ratio": 0.38, "elastically_stable": true, "elastic_constants_GPa": {"C11": 35.6, "C12": 4.6, "C44": 0.6}, "density_g_per_cm3": 3.26, "hydrostatic_bulk_modulus_GPa": 14.9, "bulk_modulus_bounds_GPa": [14.9, 14.9], "shear_modulus_bounds_GPa": [1.0, 6.6], "universal_anisotropy_index": 27, "bulk_over_shear_modulus": 3.94, "young_moduli_along_x_y_z_GPa": [34.5, 34.5, 34.5], "linear_compressibilities_along_x_y_z_per_TPa": [22.3, 22.3, 22.3], "longitudinal_sound_speed_km_per_s": 2.47, "transverse_sound_speed_km_per_s": 1.08, "mean_sound_speed_km_per_s": 1.22, "debye_temperature_K": 122, "minimum_lattice_thermal_conductivity_W_per_m_K": 0.29}, "structure": {"cell": {"a": 9.423}, "sites": [["Tl", "4a", 0, 0, 0], ["Nb", "4b", 0.5, 0.5, 0.5], ["F", "24e", 0.2978, 0, 0]], "relaxed_in": "r²SCAN", "starting_structure": "a calculated one from the Open Quantum Materials Database"}, "ground_state": {"method": "r²SCAN", "program": "dft", "energy_above_hull_meV_per_atom": 32, "magnetic_order": "none"}, "notes_on_the_results": {"notes": ["The crystal is so anisotropic that its polycrystal's shear modulus, and what follows from that, is only a rough guide.", "Its softest strain costs so little that a small error could make it unstable, so the shear modulus, and all that follows from that, is rough.", "The remaining notes are on the crystal's structure and ground state.", "The crystal lies 32 meV per atom above another structure of this formula, one from our own calculations in space group R-3."]}, "run_times": {"this_property": ["r²SCAN relaxation in a fixed cell for the elastic constants, 3 runs (8 atoms, 5×5×5 k-mesh): from 10 s (1 step) to 27 s (3 steps) on 4 vCPUs (Intel Xeon), summing to 57 s."]}}